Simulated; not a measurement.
{"formula": "BiZnO3", "space_group": "P-1", "property": "barrier to an ion's migration", "of": {"ion": "O", "charge": -2, "mechanism": "vacancy", "path": "the easiest"}, "method": {"name": "r²SCAN in a supercell, on paths from nudged elastic bands in the learned potential PET-MAD", "program": "The DFT code, with UPET 0.3.1 and ASE 3.30 for the paths", "known_error": "For doubly charged ions in crystals without moments we have compared only four barriers with measurements, which plain r²SCAN missed by 0.1 to 0.3 eV, three of them too low."}, "notes": ["The values leave out spin–orbit coupling.", "The remaining notes are on the crystal's structure and ground state.", "The gap of an oxide of Zn, Cd, In or tetravalent Sn in r²SCAN is often half the real one."], "caution": "Some of these results are doubtful; see the notes after them.", "structure": {"cell": {"a": 5.495, "b": 5.685, "c": 7.997, "alpha": 91.88, "beta": 90.45, "gamma": 93.77}, "sites": [["Bi", "2i", 0.0096, 0.4442, 0.2133], ["Bi", "2i", 0.4919, 0.9465, 0.2765], ["Zn", "1a", 0, 0, 0], ["Zn", "1b", 0, 0, 0.5], ["Zn", "1e", 0.5, 0.5, 0], ["Zn", "1h", 0.5, 0.5, 0.5], ["O", "2i", 0.1114, 0.9082, 0.7275], ["O", "2i", 0.1657, 0.6957, 0.0391], ["O", "2i", 0.1938, 0.6559, 0.3975], ["O", "2i", 0.2814, 0.2384, 0.0989], ["O", "2i", 0.3395, 0.4503, 0.7558], ["O", "2i", 0.3434, 0.1665, 0.4741]], "relaxed_in": "r²SCAN", "starting_structure": "a calculated one from the Alexandria database"}, "values": {"barrier_eV": null}, "ground_state": {"method": "r²SCAN", "program": "dft", "energy_above_hull_meV_per_atom": 70, "magnetic_order": "none"}, "notes_on_the_results": {"notes": ["No barrier is given, since with the charge of O as a simple ion, the vacancy's supercell has no gap left, so either that isn't its charge or the supercell is too small.", "The search ran in the learned potential PET-MAD, in a supercell of 80 atoms that repeats every 10.9 Å, with the crystal's lattice held. The vacancy is made by removing O²⁻, against a uniform background charge.", "In PET-MAD the perfect supercell is slightly unstable: relaxed from small random shifts, its atoms end up to 0.28 Å from their sites, and its energy falls by 0.7 meV per atom, or 0.06 eV in all. The hops are those of the distorted supercell, with one of each kind standing for the rest.", "As the potential relaxes it in this supercell, without DFT, the vacancy is lowest at O5. It is 0.25 eV higher at O3, 0.36 eV higher at O4, 0.63 eV higher at O1 and 0.86 eV higher at O6. In r²SCAN, O4 is the lowest, and O6 is 0.27 eV higher, O5 is 0.64 eV higher and O3 is 0.74 eV higher.", "Energies are counted from the vacancy's lowest form, and the potential's values, in the same supercell, are in brackets. Those values and all of the potential's other figures below come from structures that the potential relaxed and DFT didn't. The potential's figures are counted from its own lowest form, which it puts 0.36 eV below the one that is lowest in r²SCAN. The vacancy's hops calculated in r²SCAN are one from O6 to O3, of 2.85 Å, with its saddle at 0.20 eV (0.95); one from O6 to O3, of 3.34 Å, at 1.22 eV (1.08).", "DFT's steps broke off before they had settled the saddle at 1.22 eV, so that energy is only the last step's, and is no result. The potential's own energies, on structures that it relaxed and DFT didn't, give 1.08 eV in this supercell. Taken as they stand, DFT's give a path along a at 1.22 eV. That figure comes from a run that broke down, so it is no result.", "In the supercell the potential has 1.13 eV for the saddle that limits its own easiest path, and on the same structures, with no atom moved, a second potential, PET-OMat, has 1.12 eV."]}, "run_times": {"this_property": ["The learned potential PET-MAD, relaxations and nudged elastic bands for a vacancy's hops, then single points of the smaller cell in PET-OMat (79 atoms, at least 27 paths, minima and saddles relaxed again with 319 atoms): 3.5 h on 16 vCPUs (Intel Xeon).", "The learned potential PET-MAD, finite-difference Hessian to precondition DFT's steps, 6 runs (79 atoms): 2.1 to 2.2 min each on 4 vCPUs (AMD EPYC), summing to 13 min.", "r²SCAN single point, 38 runs (79 atoms, 1 k-point, charged cell): 29 to 57 s each on 4 vCPUs (Intel Xeon), summing to 27 min.", "Together these used 58 vCPU-hours."]}}